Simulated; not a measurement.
{"formula": "Mg3Pd6Cu", "space_group": "P2_1/m", "property": "orbital make-up of the electronic states", "method": {"name": "r²SCAN, with Löwdin's projections of the states", "program": "our DFT code", "known_error": "In our tests on 61 crystals, our DFT code and VASP agreed within 0.05 eV on a centre and 1 point on a share nine times in ten, but another choice of orbitals often changes a share by 10 to 60% of itself, and typically moves a centre by 0.1 eV, or by 0.3 for an early metal's d and 0.7 for a metal's p."}, "notes": ["Our DFT code projects the states on free atoms' orbitals, made orthogonal by Löwdin's method, and our own script averages over energy, so counts and shares are approximate.", "A shell's centre is the mean energy of the middle 80% of its filled states, over all its element's atoms, and its marks are the means around their 10% and 90% points. Its count includes its share of the bonds, so a formally empty shell has one too.", "Energies are from the Fermi level, and states are counted down to −12 eV. A shell may have gaps between its marks, so its centre is a mean and needn't be a level. Weight in a distant band can pull a mark far out, and the centre too.", "Densities of states are of both spins, and are converged to about 5%, except beside narrow peaks and in dips. Those at the Fermi level are averaged over about 0.1 eV, so beside a steep edge they take in its tail."], "caution": "Some of these results are doubtful; see the notes after them.", "values": {"filled_shells": {"Pd 4d": {"electrons_per_atom": 9.6, "centre_eV": -2.76, "lower_mark_eV": -4.4, "upper_mark_eV": -1.0}, "Cu 3d": {"electrons_per_atom": 9.8, "centre_eV": -2.11, "lower_mark_eV": -3.8, "upper_mark_eV": -1.0}}, "states_at_the_fermi_level_per_eV_per_atom": 0.24, "mean_states_per_eV_per_atom_in_ranges_from_the_fermi_level": {"−1.5 to 0 eV": 1.08, "−0.3 to 0 eV": 0.3, "0 to 0.3 eV": 0.25, "0 to 1.5 eV": 0.3}, "shares_at_the_fermi_level_percent": {"Pd 4d": 41, "Cu 3d": 5, "the rest": 53}, "states_at_the_fermi_level_per_eV_per_atom_of_its_element": {"Pd 4d": 0.17, "Cu 3d": 0.13}}, "structure": {"cell": {"a": 7.469, "b": 4.455, "c": 9.524, "beta": 108.99}, "sites": [["Mg", "2e", 0.0473, 0.25, 0.391], ["Mg", "2e", 0.2788, 0.25, 0.9888], ["Mg", "2e", 0.8562, 0.25, 0.7836], ["Pd", "2e", 0.1626, 0.25, 0.6844], ["Pd", "2e", 0.3567, 0.25, 0.2984], ["Pd", "2e", 0.5637, 0.25, 0.8686], ["Pd", "2e", 0.6539, 0.25, 0.1785], ["Pd", "2e", 0.7442, 0.25, 0.4874], ["Pd", "2e", 0.9621, 0.25, 0.085], ["Cu", "2e", 0.4564, 0.25, 0.5828]], "relaxed_in": "r²SCAN", "starting_structure": "a calculated one from the Alexandria database"}, "ground_state": {"method": "r²SCAN", "program": "our DFT code", "energy_above_hull_meV_per_atom": 32, "magnetic_order": "none"}, "notes_on_the_results": {"notes": ["Within 1.5 eV of the Fermi level the density of states, per eV and atom and averaged over about 0.1 eV, is highest (2.00) at −1.35 eV. Within 1.5 eV of the Fermi level it is lowest (0.24) at +0.05 eV.", "The rest of the states lies in shells that aren't named, such as most elements' outer s, or in no orbital, as between the atoms. At the Fermi level it is so large that the named shells are a poor description. Most metals' empty p shells aren't projected on, so their neighbours' counts and shares take in part of that weight."]}, "run_times": {"this_property": ["Our DFT code, r²SCAN single point with density of states (20 atoms, 160 k-points, 1,200-point k-mesh for the density of states): 61 s on 16 vCPUs (AMD EPYC)."]}}